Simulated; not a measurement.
{"formula": "CuHgSeBr", "space_group": "Pmma", "property": "point defect", "of": {"defect": "Hg vacancy", "site": ["Hg", "2f", 0.25, 0.5, 0.7152]}, "method": {"name": "r²SCAN+rVV10 supercell at one k-point, searched from several starting structures in PBEsol, corrected for its size, and set against HSE06's band edges", "program": "VASP 6.6.1, with our DFT code for the band edges and the permittivity, and pydefect 0.10.1 for the correction", "known_error": "This sort of defect wasn't checked systematically, but donors' levels deeper than 0.1 eV were 0.4 eV from measured ones on average, and anion vacancies' 0.6 eV, and localised holes were up to 0.8 eV too deep; formation energies were 0.5 eV off for Schottky and Frenkel pairs, nearly all in halides, and a like calculation of neutral oxygen vacancies was 0.8 eV off."}, "notes": ["Charges from +2 to −2 were calculated, in a supercell of 48 atoms whose images lie 9.6 Å apart. There, at one mean-value k-point, away from Γ, VASP relaxed 24 defect structures with PBEsol, and then, with r²SCAN+rVV10, the best at each charge that the defect held. A relaxation stops, often at its first step in the second functional, once it is predicted to gain under 4 meV more in the first or 8 meV in the second, and that gain is counted. One that runs out of steps may have up to 50 meV left. The size correction (after Kumagai and Oba) uses a static permittivity of 9.1 to 13.5 by axis. Of two sites it is on the one that is lowest at a charge of −2, by 0.33 eV in PBEsol. Its other charges were started only there, and on another site its levels may differ.", "At a charge of 0 or above, the vacancy's holes can bond the anions around it in many ways. So further starting structures brought those anions together, or moved one towards the empty site. The most promising new structures, if any, were also relaxed in r²SCAN+rVV10, and count where it finds them clearly lower. A still lower one isn't ruled out.", "Only the nearest neighbours are listed, so longer bonds may be left out.", "The remaining notes are on the crystal's structure and ground state.", "r²SCAN binds monovalent Cu in halides too weakly against divalent Cu and the metal, by 0.3 to 0.5 eV for each Cu atom in our tests against measurement. So it makes the real CuCl, CuBr and CuI unstable, and halides with less Cu too stable.", "r²SCAN+rVV10 puts Cu's and Ag's filled d levels too high, so such a compound's gap is typically 0.6 to 1.1 eV too narrow, and can close."], "caution": "Some of these results are doubtful; see the notes after them.", "values": {"host_band_gap_eV": 1.82, "stable_charges": [0, -1, -2], "further_charges_may_be_stable": true, "transition_levels": [{"charges": "0/-1", "above_valence_band_eV": null, "below_conduction_band_eV": null}, {"charges": "-1/-2", "above_valence_band_eV": null, "below_conduction_band_eV": null}], "formation_energy_with_fermi_level_at_valence_band_top_eV": {"0": null, "-1": null, "-2": 2.88}, "formation_energy_with_fermi_level_in_mid_gap_eV": 1.07, "growth_for_these_energies": {"chemical_potentials_from_elements_at_0_K_eV": {"Hg": -0.3}, "in_equilibrium_with": ["the phases into which the crystal would decompose, in its place", "solid Cu₃Br₄ from OQMD", "solid HgBr from the Materials Project", "solid Cu₃Se₂ from the Materials Project", "solid Hg₃Se₂Br₂ from the Materials Project"]}, "unpaired_electrons": {"0": 0, "-1": 1, "-2": 0}}, "structure": {"cell": {"a": 9.883, "b": 4.264, "c": 9.631}, "sites": [["Cu", "4i", 0.1109, 0, 0.279], ["Hg", "2b", 0, 0.5, 0], ["Hg", "2f", 0.25, 0.5, 0.7152], ["Se", "4j", -0.004, 0.5, 0.7399], ["Br", "2e", 0.25, 0, 0.0486], ["Br", "2e", 0.25, 0, 0.4878]], "relaxed_in": "r²SCAN+rVV10", "starting_structure": "a measured one from the Crystallography Open Database"}, "ground_state": {"method": "r²SCAN+rVV10", "program": "our DFT code", "energy_above_hull_meV_per_atom": 23, "magnetic_order": "none"}, "notes_on_the_results": {"notes": ["Aligned by the mean electrostatic potential, HSE06's valence-band top lies 0.74 eV below r²SCAN+rVV10's, and its conduction-band bottom 0.21 eV above r²SCAN+rVV10's, whose gap is 0.86 eV with the supercell's settings. These values leave out spin–orbit coupling, which hardly changes the ground state's gap. Unless it is said below, a deep level stays put while those edges move, so its depth changes by that edge's shift.", "The level (0/−1) isn't settled, since if the localised hole comes out too deep, it comes out too near the valence band. The crossing (0/−2) doesn't depend on that, and lies 0.43 eV above the valence-band top. At the level (−1/−2) the hole is localised on and around one Cu (one with 2 Br and 2 Se neighbours). Its energy is taken from the orbital that it empties, in the distorted cell with that orbital filled, since r²SCAN would spread it out, and moves with the valence-band top from r²SCAN to HSE06. In our tests holes that spread this far over their neighbours came out 0.2 to 0.3 eV too deep in a cell of the usual size. It isn't clear whether one of its orbitals shifts with a band edge from r²SCAN to HSE06, which leaves its donor level and its level (−1/−2) unsettled.", "At a charge of −2, its 2 nearest Se (at first 2.52 Å away) move about 0.3 Å inwards, and its 2 nearest Br (at first 3.06 Å away) move about 0.15 Å inwards. At a charge of 0, one Se atom nearby moves 2.0 Å towards the site, and then has 1 Se at 2.50 Å and 1 Hg at 2.51 Å. At a charge of −1 the defect has the localised hole. 25% of its orbital is on one Cu, with 38% in all on three more Cu and 12% on one Se, up to 4.8 Å away. The first Cu's 2 bonds to Se, of 2.35 to 2.48 Å, lengthen by 0.03 Å, and its 2 bonds to Br, of 2.48 to 2.65 Å, shorten by between 0.05 and 0.12 Å.", "By these energies the crystal can't form from Br₂ at 1000 K and 1 bar (−1.08 eV for Br), so, of the growths that its competing phases allow, the one that needs the least of that gas is taken, whether or not it is the best. These energies put the crystal 23 meV per atom above its competing phases of other formulas, which is within the functional's error, so it is taken as level with them, which narrows the chemical potentials' range or fixes them.", "At a charge of −1 the defect can capture an electron from the conduction-band bottom, which frees 1.04 eV. Its luminescence isn't settled, since its level (−1/−2) turns on whether one of its orbitals moves with a band edge, which is in doubt, so these numbers are only for information. The atoms then move, by 2.9 amu^½ Å in mass-weighted distance, and give 0.16 eV to phonons, so the emission peaks at 0.88 eV. Of that relaxation, 0.09 eV is the correction for the cell's size, mostly for the ions' polarisation beyond it. The motion and its forces are only those within the cell. They relax too little within the cell for the phonons' energy to be told from noise, but by a classical estimate the band is 0.22 eV wide at half its height at 300 K. As it came, that energy is 15 meV, for a Huang–Rhys factor of 11.1, which is only for information. The two states' parabolas cross 1.2 eV up, which is the classical barrier to capture without light. Any error in HSE06's gap passes into these energies.", "With the Fermi level at the valence-band top, Cu on Hg's site and a distant vacancy of Cu together cost 1.0 eV less, so there this vacancy may turn into such a pair.", "These numbers aren't settled, and are only for information. With the Fermi level at the valence-band top, the formation energy came out at 2.02 eV at a charge of 0 and 2.11 eV at −1. Counted from the valence-band top, the runs put the level (0/−1) at 0.10 eV and the level (−1/−2) at 0.77 eV.", "With the Fermi level less than 0.37 eV below the conduction-band bottom its energy is below zero, so it would form until it had pushed the Fermi level back."]}, "run_times": {"this_property": ["Our DFT code, r²SCAN single point, 2 runs (16 atoms): 16 s (24 k-points) and 31 s (108 k-points) on 4 vCPUs (AMD EPYC).", "Our DFT code, r²SCAN single point with band energies (16 atoms, 72 k-points, bands at 81 k-points): 34 s on 16 vCPUs (AMD EPYC).", "Our DFT code, r²SCAN single point with band energies (16 atoms, 72 k-points, bands at 4 k-points): 26 s on 4 vCPUs (AMD EPYC).", "Our DFT code, HSE06 single point with band energies (16 atoms, 63 k-points, bands at 2 k-points): 2.1 min on 32 vCPUs (AMD EPYC).", "Our DFT code, r²SCAN single point with band energies (16 atoms, 63 k-points, bands at 4 k-points): 15 s on 4 vCPUs (AMD EPYC).", "Our DFT code, r²SCAN DFPT Γ-point phonons, permittivity and Born charges with their ground state (16 atoms, 72 k-points, further k-points of its own for the field's response): 3.1 min on 16 vCPUs (AMD EPYC).", "pydefect, finite-size charge corrections, 26 runs: 2 to 5 s each on 4 vCPUs (AMD EPYC), summing to 65 s.", "Its runs, timed or not, include those on the perfect crystal, and any on an element, but not those behind its hull of competing phases."]}}